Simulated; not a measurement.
{"formula": "Sb", "space_group": "R-3m", "property": "lattice thermal conductivity", "of": {"temperature_K": 600}, "method": {"name": "the phonons' Boltzmann equation with three-phonon, four-phonon and isotope scattering but none by electrons, and wave-like tunnelling between branches, on forces from r²SCAN+rVV10", "program": "The DFT code, phono3py 4.13 and FourPhonon 1.3, with our own scripts for the force constants", "known_error": "In our tests near 300 K, some in PBEsol, crystals that were too anharmonic for this method or had imaginary modes came out at 0.3 to 4 times the measured value."}, "notes": ["The supercells' electrons are smeared by 0.2 eV, which weakens any anomaly that comes from the Fermi surface.", "Wavevectors q are in the reciprocal axes of the conventional cell.", "The values leave out spin–orbit coupling."], "caution": "Some of these results are doubtful; see the notes after them.", "values": {"conductivity_W_per_m_K": null}, "structure": {"cell": {"a": 4.328, "c": 11.342}, "sites": [["Sb", "6c", 0, 0, 0.2333]], "relaxed_in": "r²SCAN+rVV10", "starting_structure": "a measured one from the Crystallography Open Database"}, "ground_state": {"method": "r²SCAN+rVV10", "program": "dft", "energy_above_hull_meV_per_atom": 0, "magnetic_order": "none"}, "notes_on_the_results": {"notes": ["The conductivity isn't settled at 600 K, since in displacements as large as thermal motion's the cubic forces are 30.4% of the harmonic ones, and we trust this perturbation theory only up to 30%. The fitted force constants give no imaginary phonon.", "The solution itself came to 2.59 W/(m K), as a mean over directions. That and the figures below may be far off, and count as no values. In our tests, crystals that were too anharmonic mostly came out at 0.4 to 0.9 times their measured conductivities, but CuI at 4 times. The force constants were fitted to the forces in 86 randomly displaced supercells.", "By direction, the solution came to 3.05 W/(m K) in the plane of a and b, and 1.67 along c. Across weak bonds the value is the least sure: in three layered crystals, other random supercells moved it by 11 to 24%, and the ratio of the best direction to the worst by up to 37%.", "In r²SCAN+rVV10 the crystal has no gap, or one of under 0.1 eV. Heat that electrons carry, which is most of a good metal's, is left out, and so is their scattering of phonons. In our test, InAs, InSb and black phosphorus, whose calculated gaps are under 0.1 eV, came within 13% of their measured conductivities. Cu, TiC and θ-TaN came within 15% of the lattice's part in published calculations that have that scattering, but W was 4 times as high. Al was about 2 to 3.5 times as high as published even without it.", "The heat capacity is 1.34 MJ/(m³ K). In displacements as large as classical thermal motion's, the cubic forces are 30% of the harmonic ones. The strongest bonds set that figure, which says little of a loosely held atom. Over all the modes, most of which carry little heat, the phonons' widths are on average 2.7% of their frequencies, and would be 1.6% without four-phonon scattering. Four-phonon collisions make 28% of the scattering of those that carry the heat.", "Half of the heat is carried by phonons below 47 cm⁻¹, and nine tenths below 80, in a spectrum that reaches 168 and whose widest gap runs from 93 to 106. Half is carried by free paths of over 15 nm, in modes that hold 5.6% of the heat capacity. Half is carried by phonons that are faster than 1.7 km/s, and half by those that live longer than 7.9 ps. These medians follow whichever modes still carry the heat, so more scattering can raise them.", "By frequency, in steps of 20 cm⁻¹ from zero, the shares of the heat are 8, 25, 42, 15, 2, 0 and 4%, with 4% above 140. By branch, counted from the lowest at each wavevector, they are 35, 34, 23, 3, 2 and 3%.", "These are the 8 modes with the largest shares of the heat on this mesh of 11,907 wavevectors, each with its number of equivalent wavevectors, its frequency, speed and lifetime, and their joint share: branch 3 at q = (2/21, 1/21, 0), ×12, 41 cm⁻¹, 3.5 km/s, 22 ps, 0.9%; branch 3 at q = (2/21, 0, 1/9), ×6, 30 cm⁻¹, 3.3 km/s, 44 ps, 0.8%; branch 3 at q = (1/21, 0, 0), ×6, 16 cm⁻¹, 4.0 km/s, 19 ps, 0.8%; branch 3 at q = (2/21, 1/21, 1/9), ×12, 41 cm⁻¹, 3.4 km/s, 21 ps, 0.7%; branch 3 at q = (0, 0, 1/9), ×2, 8 cm⁻¹, 2.6 km/s, 140 ps, 0.7%; branch 2 at q = (1/21, 0, 0), ×6, 9 cm⁻¹, 2.4 km/s, 40 ps, 0.6%; branch 3 at q = (1/21, 1/21, 1/9), ×12, 30 cm⁻¹, 3.8 km/s, 12 ps, 0.6%; branch 3 at q = (1/21, 1/21, 0), ×6, 27 cm⁻¹, 3.6 km/s, 23 ps, 0.6%. The modes nearest Γ also stand for the longer waves that the mesh misses, so their shares, and those of the lowest frequencies, depend on the mesh. The four-phonon rates are sampled at random, so the lifetime and share of a mode that is scattered mostly that way can be far off.", "It would be 50% higher without four-phonon scattering, the same with one isotope of each element, and 4% lower by relaxation times, which treat every collision as resisting the flow. Tunnelling between modes gives 3% of it, or 0.08 W/(m K), which is left out of the shares of the heat above. Tunnelling isn't calculated again for any figure in grains, with one isotope or without four-phonon scattering. Our own correction for the longest sound waves, which phono3py's mesh samples poorly, gives 2% of the conductivity. In grains of 100 nm, whose walls scatter every phonon, it is 2.20 W/(m K), or 85% as much.", "A separate calculation of its harmonic spectrum, by frozen waves, found no imaginary mode at its own wavevectors."]}, "run_times": {"this_property": ["Drawing of randomly displaced supercells: 1 s on 4 vCPUs (AMD EPYC).", "r²SCAN+rVV10 single point, 90 runs: from 9 s (16 atoms, 36 k-points) to 1.9 min (28 atoms, 36 k-points) on 16 vCPUs, summing to 54 min.", "phono3py and FourPhonon, phonon Boltzmann transport with three-phonon scattering and randomly sampled four-phonon processes, after a fit of force constants to given forces (2 atoms, 11,907 three-phonon q-points): 7.6 min on 16 vCPUs (Intel Xeon).", "Together these used 16 vCPU-hours."]}}